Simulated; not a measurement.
{"formula": "Sr3MnHf2O9", "space_group": "P-3m1", "property": "electric field gradients and quadrupole couplings", "method": {"name": "r²SCAN+U (U = 1.7 eV on Mn)", "program": "dft", "known_error": "In our tests on 74 crystals, none a known magnet or with a U, 83 quadrupole couplings lay typically 10% from the measured ones, but small ones can be far off, and in four salts with nearly degenerate d orbitals Fe's Mössbauer splittings were mostly 1.6 to 3 times too large."}, "notes": ["The gradients are for atoms at rest. Vzz is the tensor's principal value of largest size. A coupling is the size of eQVzz/h, for the isotope's tabulated quadrupole moment Q (Stone, IAEA, INDC(NDS)-0833, 2021). A site's number counts its element's sites in the structure's order.", "Spin–orbit coupling is left out, which can move the gradients at and beside Hf. In our tests it moved some heavy elements' by next to nothing, and Bi's in Bi₂Se₃ by over half.", "The gradients are those of the magnetic state, whose order, uneven filling of the orbitals or slight distortion can give a site a gradient or an asymmetry that the structure's symmetry forbids. Where it makes a site's atoms differ, the largest is given. An NQR line leaves out the hyperfine field of that order, which would split it.", "The remaining notes are on the crystal's structure and ground state.", "In our tests on oxides, the gap in r²SCAN with a U missed measured ones by 0.5 eV on average, and was about as often too wide as too narrow.", "r²SCAN+U can choose the wrong magnetic order, or give one to a crystal that really has none."], "structure": {"cell": {"a": 5.658, "c": 6.942}, "sites": [["Sr", "1a", 0, 0, 0], ["Sr", "2d", "1/3", "2/3", 0.3374], ["Mn", "1b", 0, 0, 0.5], ["Hf", "2d", "1/3", "2/3", 0.8236], ["O", "3e", 0.5, 0, 0], ["O", "6i", 0.1594, 0.8406, 0.6571]], "relaxed_in": "r²SCAN+U (U = 1.7 eV on Mn)", "starting_structure": "a calculated one from the Alexandria database"}, "values": {"sites": {"Sr1": {"Vzz_1e21_V_per_m2": -0.52, "asymmetry": 0.0, "isotope": "87Sr", "quadrupole_coupling_size_MHz": 3.82, "highest_NQR_line_MHz": 0.636}, "Sr2": {"Vzz_1e21_V_per_m2": 0.45, "asymmetry": 0.01, "isotope": "87Sr", "quadrupole_coupling_size_MHz": 3.35, "highest_NQR_line_MHz": 0.559}, "Mn": {"Vzz_1e21_V_per_m2": 0.156, "asymmetry": 0.12, "Vzz_axis": "along c", "isotope": "55Mn", "quadrupole_coupling_size_MHz": 1.24, "highest_NQR_line_MHz": 0.372}, "Hf": {"Vzz_1e21_V_per_m2": -1.69, "asymmetry": 0.0, "isotope": "177Hf", "quadrupole_coupling_size_MHz": 138, "highest_NQR_line_MHz": 29.5}, "O1": {"Vzz_1e21_V_per_m2": -0.66, "asymmetry": 0.02, "isotope": "17O", "quadrupole_coupling_size_MHz": 0.406, "highest_NQR_line_MHz": 0.122}, "O2": {"Vzz_1e21_V_per_m2": 5.46, "asymmetry": 0.01, "isotope": "17O", "quadrupole_coupling_size_MHz": 3.38, "highest_NQR_line_MHz": 1.01}}}, "ground_state": {"method": "r²SCAN+U", "program": "dft", "energy_above_hull_meV_per_atom": 18, "magnetic_order": "antiferromagnetic"}, "notes_on_the_results": {"notes": ["By Löwdin's projections, Mn's d orbitals hold 4.94 electrons, and dxy + dx²−y² − (dxz + dyz)/2 − dz² is 0.00, with z along the axis of Vzz. These counts move charge from anions to cations, so they compare only between sites with like neighbours, and to about 0.03 electron. A positive imbalance makes Vzz more positive, but uneven p orbitals, which aren't counted, often outweigh it."]}, "run_times": {"this_property": ["r²SCAN+U single point with electric field gradients (30 atoms, 144 k-points, spin-polarised): 70 s on 16 vCPUs (AMD EPYC).", "r²SCAN+U single point (30 atoms, 144 k-points, spin-polarised): 79 s on 16 vCPUs (AMD EPYC).", "Together these used 40 vCPU-minutes."]}}